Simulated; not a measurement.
{"film": "porous organosilicate glass (SiCOH) with two methyl groups to three Si", "guest": "Re", "charge": "+1", "method": "Plane-wave PAW DFT in our DFT code, at Γ, in fixed periodic cells with one added atom of the guest. Many starts were proposed by a learned potential, and r²SCAN found every structure here, with a cutoff of 330 eV, coarse grids and a held total spin. Energies are single points at those structures, with a free spin and the program's search for lower electronic states, in r²SCAN, r²SCAN+rVV10 and PBEsol at 570 eV, and in HSE06 and DD-PBE0 at 510 eV. (The cutoffs are smooth, and the program's warnings quote their upper ends, 10% higher.) Another method may prefer another site, spin or path than r²SCAN's. DD-PBE0 is PBE0 with 1/ε∞ of exact exchange, here 0.54. A full shell with a wide gap was tested for a magnetic state only in r²SCAN. There is no spin–orbit coupling, and no thermal or zero-point term. A cell's highest filled and lowest empty Kohn–Sham levels are given where they lie at the guest, shifted for its images, which can put them outside the gap.", "cells": "The film is modelled by 5 periodic cells, with no surface, which were chosen from 12 for a low energy and a wide gap. Each was built from chosen groups, with no dangling bond, by Wooten, Winer and Weaire's bond switching on our own rough springs, at a chosen 1.12 g/cm³ and around a pore about 1 nm wide, so its chemistry is assumed, and a deposited film has more defects. The learned potential PET-MAD-S 1.6 then relaxed each, with or without a brief anneal, and kept whichever of 50 or more local disturbances lowered it, and r²SCAN+rVV10 relaxed it to zero stress. This record uses 3 of them.", "check_against_measurements": "This film and charge haven't been checked. In the method's main check, which it missed, singly charged ions' barriers in SiO₂ and As₂Se₃ were about a quarter too low. Six looser comparisons were from 56% too low to 31% too high, and four disputed or doubtful measurements were missed by factors of 2 to 9.", "known_errors": "Cells' barriers scatter by a median 21% of their mean. A missed chain leaves a barrier too high, and a missed site too low. Searched twice as hard from another seed, 11 barriers under 2.8 eV moved by a mean of 7% (37% at worst). Higher ones are usually too high: 11 moved by a mean of 12% (39% at worst), mostly downwards. The RPA, at r²SCAN's structures, differed from 113 full shells' barriers by a mean of 4%, and VASP's r²SCAN from 14 barriers by 1%. In cells four times as large, 9 barriers at charge +1 moved by a mean of 1.4%, and 3 other saddles weren't found again. Real films have rarer and deeper traps, and other defects, than a few small cells do.", "film_alone": {"atoms_in_a_cell": {"Si": 27, "C": 18, "O": 45, "H": 54}, "density_g_per_cm3": 1.29, "r²SCAN_permittivity_at_Γ_as_a_median_of_three_cells": {"static": 2.59, "optical": 1.85}, "gap_at_Γ_eV": {"r²SCAN": 6.39, "r²SCAN+rVV10": 6.26, "PBEsol": 5.65, "HSE06": 7.02, "DD-PBE0": 10.24}}, "definitions": "A cell's barrier is the highest top on the lowest chain of hops found that takes the guest from its lowest site to a site at least 10 Å away, and counts from the lowest site. The search, in r²SCAN, pulled the guest from the low sites in many directions, ran elastic bands between some of them, converged the saddles that mattered, and relaxed to both sides of each. The other methods were run only at the first site and r²SCAN's one or two highest tops, so they can miss their own highest. It's that atom's own barrier, with no field and no other defect. The charge is the whole cell's, and the barrier has no correction for its images. The film's strain energy is that of its atoms as they stand, with the guest taken away, over the untouched film. Its lasting change compares the last site with the first, each emptied and relaxed. Two of the film's atoms count as bonded up to 0.33 Å over their covalent radii's sum, unless both are Si, Ge, B or P and they share two or more N, O or C neighbours. A bond is listed as broken or made only if their distance also changes by over 0.5 Å, and a metal's contacts with metals, Si or Ge aren't listed.", "this_charge's_mean_energy_over_the_stablest_at_mid-gap_eV": {"r²SCAN": 0.0, "HSE06": 0.0}, "mean_barrier_eV": {"r²SCAN": 4.11, "r²SCAN+rVV10": 4.08, "PBEsol": 4.17, "HSE06": 4.22, "DD-PBE0": 4.31}, "methods_spread_percent_of_r²SCAN's": 6, "methods_agree_on_the_cells'_order": true, "rates": {"about": "log₁₀ of the rate a second of such a move, from each method's mean barrier, with an assumed prefactor of 10¹³ a second, no field, and the film and the charge unchanged. An error of 0.2 eV is 1.5 powers of ten at 400 °C.", "100 °C": {"r²SCAN": -42.5, "r²SCAN+rVV10": -42.1, "PBEsol": -43.3, "HSE06": -44.0, "DD-PBE0": -45.2, "r²SCAN's_slowest_and_fastest_cells": [-47.7, -38.9]}, "400 °C": {"r²SCAN": -17.8, "r²SCAN+rVV10": -17.5, "PBEsol": -18.2, "HSE06": -18.6, "DD-PBE0": -19.3, "r²SCAN's_slowest_and_fastest_cells": [-20.6, -15.8]}}, "by_cell": {"cell 1": {"search": "254 pulls (56 of them drawing together atoms of the film that had lost a bond) and 5 bands met 179 sites and 5 converged saddles, in 16,056 force calls, of which the last 7,886 gained little or nothing.", "barrier_eV": {"r²SCAN+rVV10": 4.46, "HSE06": 4.73, "DD-PBE0": 4.99}, "r²SCAN": {"lowest_site": {"film's_bonds_changed": {"broken": {"Si–C": 1, "C–H": 2}}, "neighbours_Å": "H 1.63, H 1.64, C 1.70, O 2.18, O 2.24", "guest's_Bader_charge_e": 0.98, "cell's_moment_μB": 0, "highest_filled_level": {"over_the_film's_valence_edge_eV": -0.69, "share_on_the_guest": 0.4}, "lowest_empty_level": {"over_the_film's_valence_edge_eV": 3.65, "share_on_the_guest": 0.36}, "film's_strain_energy_eV": 12.14, "atoms_within_3.6_Å_of_the_guest_xyz": "H -0.99 1.26 0.31; H -1.57 -0.07 -0.47; C 0.50 0.72 -1.46; O -0.08 -2.17 0.22; O 1.83 -0.89 0.94; Si 0.77 2.01 1.15; H 0.88 1.08 -2.41; Si 1.50 -2.52 0.71; O 2.34 1.60 1.53; O -0.01 2.24 2.56; Si 2.89 0.11 1.83; Si -1.47 -3.14 0.08; O 0.82 3.43 0.38; H -2.98 -1.58 1.23"}, "highest_top": {"distance_from_the_lowest_site_Å": 7.4, "film's_bonds_changed_since_then": {"broken": {"C–H": 1}}, "neighbours_Å": "H 1.63, H 1.63, H 1.64, C 1.70, O 2.24, O 2.65", "guest's_Bader_charge_e": 1.08, "cell's_moment_μB": 0, "highest_filled_level": {"over_the_film's_valence_edge_eV": 0.71, "share_on_the_guest": 0.23}, "film's_strain_energy_eV": 16.39, "atoms_within_3.6_Å_of_the_guest_xyz": "H -0.04 -0.24 1.61; H -1.41 -0.51 0.65; H 1.27 0.27 1.00; C 0.48 -1.59 -0.36; O -1.14 0.62 -1.83; O 0.76 2.20 -1.27; Si -0.80 2.26 -1.80; H -1.77 2.58 0.44; H -1.61 -2.41 -1.42; Si -1.04 -0.60 -3.00; H 0.27 -2.37 2.24; O 0.52 -0.74 -3.33"}, "hops": [{"top_eV": 3.56, "top_is": "the highest point of a pull or a band, as no saddle converged", "neighbours_at_the_top_Å": "H 1.62, H 1.64, O 1.92, C 2.00, O 2.29", "next_site_eV": 0.34, "neighbours_there_Å": "H 1.62, H 1.63, H 1.63, C 1.70, O 2.19, O 2.29", "guest_moves_Å": 0.6, "film's_largest_move_Å": 2.2, "lesser_sites_passed": 2}, {"top_eV": 2.73, "top_is": "the highest point of a pull or a band, as no saddle converged", "neighbours_at_the_top_Å": "H 1.61, H 1.62, H 1.64, C 1.70, O 2.22", "next_site_eV": 0.8, "neighbours_there_Å": "H 1.62, H 1.62, H 1.63, C 1.71, O 2.25, O 2.27", "guest_moves_Å": 2.2, "film's_largest_move_Å": 2.4}, {"top_eV": 2.48, "top_is": "the highest point of a pull or a band, as no saddle converged", "neighbours_at_the_top_Å": "H 1.61, H 1.64, H 1.64, C 1.71, O 2.20", "next_site_eV": 0.73, "neighbours_there_Å": "H 1.62, H 1.63, H 1.64, C 1.70, O 2.22, O 2.28", "guest_moves_Å": 4.0, "film's_largest_move_Å": 4.0, "lesser_sites_passed": 1}, {"top_eV": 3.93, "top_is": "the highest point of a pull or a band, as no saddle converged", "neighbours_at_the_top_Å": "H 1.60, H 1.61, H 1.62, C 1.74, H 2.24", "next_site_eV": 1.93, "neighbours_there_Å": "H 1.62, H 1.64, H 1.64, C 1.71, H 2.10, O 2.21", "guest_moves_Å": 2.7, "film's_largest_move_Å": 5.6, "lesser_sites_passed": 4}, {"neighbours_at_the_top_Å": "H 1.63, H 1.63, H 1.64, C 1.70, O 2.24, O 2.65", "next_site_eV": 3.32, "neighbours_there_Å": "H 1.62, H 1.65, H 1.65, C 1.70, H 2.08, O 2.25", "guest_moves_Å": 3.8, "film's_largest_move_Å": 6.2, "lesser_sites_passed": 2}, {"top_eV": 4.35, "top_is": "the highest point of a pull or a band, as no saddle converged", "neighbours_at_the_top_Å": "H 1.62, H 1.62, H 1.63, C 1.70, H 2.13, H 2.21", "next_site_eV": 3.89, "neighbours_there_Å": "H 1.63, H 1.63, H 1.64, C 1.70, H 2.15, H 2.27", "guest_moves_Å": 2.7, "film's_largest_move_Å": 4.8}], "film's_bonds_changed_at_the_end": {"broken": {"C–H": 1}, "made": {"Si–O": 1}}, "lasting_change_in_the_film_eV": 2.87}}, "cell 2": {"search": "503 pulls (177 of them drawing together atoms of the film that had lost a bond) and 11 bands met 354 sites and 15 converged saddles, in 28,195 force calls, of which the last 7,805 gained little or nothing.", "barrier_eV": {"r²SCAN": 3.98, "r²SCAN+rVV10": 4.02, "PBEsol": 4.03, "HSE06": 4.0, "DD-PBE0": 4.19}, "r²SCAN": {"lowest_site": {"film's_bonds_changed": {"broken": {"Si–C": 1, "C–H": 3}, "made": {"C–H": 1}}, "neighbours_Å": "H 1.64, H 1.64, C 1.70, O 2.21, O 2.25", "guest's_Bader_charge_e": 1.03, "cell's_moment_μB": 0, "highest_filled_level": {"over_the_film's_valence_edge_eV": -0.63, "share_on_the_guest": 0.41}, "lowest_empty_level": {"over_the_film's_valence_edge_eV": 3.7, "share_on_the_guest": 0.38}, "film's_strain_energy_eV": 11.84, "atoms_within_3.6_Å_of_the_guest_xyz": "H 1.51 0.41 0.48; H 0.36 1.60 0.08; C -0.53 -0.07 1.62; O -1.83 0.43 -1.16; O -0.88 -1.82 -0.98; Si 1.70 -1.61 0.73; H 0.19 0.46 -2.52; H 1.89 0.06 -1.99; H -0.87 -0.16 2.64; Si -2.34 -1.15 -1.45; C 1.24 0.35 -2.82; O 0.95 -3.05 0.41; Si -0.30 -3.38 -0.56; O 3.05 -1.59 -0.16; O 2.10 -1.59 2.30; Si -2.67 1.91 -1.27; H -1.60 3.12 0.57"}, "highest_top": {"distance_from_the_lowest_site_Å": 11.2, "film's_bonds_changed_since_then": {"broken": {"Si–C": 1, "C–H": 4}, "made": {"Si–O": 1, "Si–C": 1, "C–H": 3}}, "neighbours_Å": "H 1.63, H 1.64, H 1.64, C 1.71, O 2.40, O 2.67", "guest's_Bader_charge_e": 1.04, "cell's_moment_μB": 0, "highest_filled_level": {"over_the_film's_valence_edge_eV": 1.88, "share_on_the_guest": 0.23}, "lowest_empty_level": {"over_the_film's_valence_edge_eV": 4.26, "share_on_the_guest": 0.44}, "film's_strain_energy_eV": 16.21, "atoms_within_3.6_Å_of_the_guest_xyz": "H 1.02 -0.08 1.27; H 1.49 0.66 -0.03; H -0.46 -0.87 1.31; C -0.78 1.43 0.52; O -1.85 -0.91 -1.23; O 0.28 -2.33 -1.26; Si -1.31 -2.44 -1.54; O 2.78 -1.73 -1.16; H -0.81 1.17 -3.17; Si 1.77 -2.95 -1.00"}, "hops": [{"top_eV": 1.72, "neighbours_at_the_top_Å": "H 1.62, C 1.83, H 2.19, O 2.23, O 2.36, H 2.38, Si 2.41", "next_site_eV": 0.19, "neighbours_there_Å": "H 1.62, H 1.63, C 1.72, H 2.21, O 2.24, O 2.33", "guest_moves_Å": 0.5, "film's_largest_move_Å": 2.6}, {"top_eV": 2.88, "neighbours_at_the_top_Å": "H 1.60, C 2.07, O 2.12, O 2.22, O 2.40, O 2.54", "next_site_eV": 0.72, "neighbours_there_Å": "H 1.60, H 1.61, H 1.63, C 1.87, C 2.14, O 2.35, O 2.37, O 2.38", "guest_moves_Å": 2.0, "film's_largest_move_Å": 3.7, "lesser_sites_passed": 9}, {"top_eV": 3.35, "top_is": "the highest point of a pull or a band, as no saddle converged", "neighbours_at_the_top_Å": "H 1.63, H 1.86, H 1.91, C 1.96, H 2.18, O 2.27, O 2.38", "next_site_eV": 0.62, "neighbours_there_Å": "H 1.62, H 1.64, C 1.71, H 2.10, O 2.21, H 2.29, Si 2.43", "guest_moves_Å": 1.9, "film's_largest_move_Å": 3.4, "lesser_sites_passed": 5}, {"top_eV": 2.89, "top_is": "the highest point of a pull or a band, as no saddle converged", "neighbours_at_the_top_Å": "H 1.60, H 1.63, C 1.69, Si 2.30, O 2.33", "next_site_eV": 0.64, "neighbours_there_Å": "H 1.62, H 1.64, C 1.71, O 2.24, O 2.24", "guest_moves_Å": 3.7, "film's_largest_move_Å": 5.0}, {"top_eV": 2.71, "top_is": "the highest point of a pull or a band, as no saddle converged", "neighbours_at_the_top_Å": "H 1.62, H 1.64, C 1.75, H 1.80, O 2.04, O 2.59", "next_site_eV": 0.14, "neighbours_there_Å": "H 1.61, H 1.62, H 1.63, C 1.71, O 2.29, O 2.32, O 2.59", "guest_moves_Å": 2.3, "film's_largest_move_Å": 2.8, "lesser_sites_passed": 9}, {"top_eV": 3.98, "top_is": "the highest point of a pull or a band, as no saddle converged", "neighbours_at_the_top_Å": "H 1.63, H 1.64, H 1.64, C 1.71, O 2.40, O 2.67", "next_site_eV": 3.42, "neighbours_there_Å": "H 1.62, H 1.64, H 1.64, C 1.69, O 2.33, O 2.35", "guest_moves_Å": 6.9, "film's_largest_move_Å": 7.1, "lesser_sites_passed": 8}], "film's_bonds_changed_at_the_end": {"broken": {"Si–C": 1, "C–H": 4}, "made": {"Si–O": 1, "Si–C": 1, "C–H": 3}}, "lasting_change_in_the_film_eV": 4.7}}, "cell 3": {"search": "241 pulls (74 of them drawing together atoms of the film that had lost a bond) and 6 bands met 179 sites and 8 converged saddles, in 15,951 force calls, of which the last 7,926 gained little or nothing.", "barrier_eV": {"r²SCAN": 3.84, "r²SCAN+rVV10": 3.77, "PBEsol": 3.99, "HSE06": 3.91, "DD-PBE0": 3.75}, "r²SCAN": {"lowest_site": {"film's_bonds_changed": {"broken": {"C–H": 3}}, "neighbours_Å": "H 1.61, H 1.63, H 1.63, C 1.71, O 2.30, O 2.34, O 2.41", "guest's_Bader_charge_e": 1.45, "cell's_moment_μB": 0, "lowest_empty_level": {"over_the_film's_valence_edge_eV": 3.8, "share_on_the_guest": 0.38}, "film's_strain_energy_eV": 13.0, "atoms_within_3.6_Å_of_the_guest_xyz": "H -0.19 -0.60 1.48; H 1.16 0.27 1.11; H -1.34 -0.81 0.46; C 0.79 -1.45 -0.46; O -1.48 0.94 -1.49; O 1.32 1.50 -1.21; O -1.28 1.88 0.81; Si -2.23 2.10 -0.53; O 0.25 0.23 -3.26; Si 1.64 0.88 -2.73; Si -0.34 2.86 1.78; O 0.95 3.17 0.82; Si -1.32 0.62 -3.14; H 0.73 1.14 3.20; Si 1.48 3.10 -0.70; Si 1.57 -3.02 -1.05"}, "highest_top": {"distance_from_the_lowest_site_Å": 10.0, "film's_bonds_changed_since_then": {"broken": {"Si–C": 1}, "made": {"Si–H": 1, "C–H": 1}}, "neighbours_Å": "H 1.61, C 1.72, H 1.85, O 2.28, H 2.32", "guest's_Bader_charge_e": 1.25, "cell's_moment_μB": 0.0, "guest's_Hirshfeld_moment_μB": 0.07, "highest_filled_level": {"over_the_film's_valence_edge_eV": 0.49, "share_on_the_guest": 0.6}, "lowest_empty_level": {"over_the_film's_valence_edge_eV": 2.46, "share_on_the_guest": 0.55}, "film's_strain_energy_eV": 10.94, "atoms_within_3.6_Å_of_the_guest_xyz": "H 0.34 0.07 1.57; C 1.64 -0.45 -0.21; H -0.51 -1.74 -0.37; O -2.05 0.28 0.96; H -0.25 -0.74 -2.19; C -0.93 -2.42 0.49; H -1.09 -1.96 1.46; H 2.66 -0.81 -0.15; O -0.69 2.75 -0.70; O -2.52 0.57 -1.48; H 1.12 0.18 -2.88; C 0.35 -0.56 -3.09; Si -3.23 0.00 -0.16; H -0.16 -3.18 0.59; Si -2.00 1.27 2.31; O -1.24 2.62 1.85"}, "hops": [{"top_eV": 1.7, "top_is": "the highest point of a pull or a band, as no saddle converged", "neighbours_at_the_top_Å": "H 1.61, H 1.62, C 1.81, O 2.28, O 2.30, O 2.51", "next_site_eV": 1.29, "neighbours_there_Å": "H 1.61, H 1.61, C 1.72, O 2.31, O 2.38, Si 2.54", "guest_moves_Å": 1.2, "film's_largest_move_Å": 2.6, "lesser_sites_passed": 2}, {"top_eV": 1.62, "top_is": "the highest point of a pull or a band, as no saddle converged", "neighbours_at_the_top_Å": "H 1.63, C 1.76, H 1.79, O 2.27, O 2.34, Si 2.44, O 2.50", "next_site_eV": 0.26, "neighbours_there_Å": "H 1.62, H 1.64, C 1.71, O 2.31, O 2.40, O 2.42", "guest_moves_Å": 0.7, "film's_largest_move_Å": 2.5, "lesser_sites_passed": 1}, {"top_eV": 3.23, "top_is": "the highest point of a pull or a band, as no saddle converged", "neighbours_at_the_top_Å": "H 1.64, C 1.70, O 2.11", "next_site_eV": 1.59, "neighbours_there_Å": "H 1.61, H 1.62, C 1.72, C 2.20, O 2.27, O 2.41, H 2.41", "guest_moves_Å": 4.5, "film's_largest_move_Å": 5.5}, {"top_eV": 2.44, "neighbours_at_the_top_Å": "H 1.60, H 1.60, C 1.70, C 2.16, H 2.33, C 2.38, H 2.41", "next_site_eV": 2.23, "neighbours_there_Å": "H 1.61, H 1.62, C 1.71, C 2.19, H 2.24, H 2.38, O 2.72", "guest_moves_Å": 1.9, "film's_largest_move_Å": 1.9}, {"top_eV": 2.64, "neighbours_at_the_top_Å": "H 1.60, H 1.61, C 1.72, C 2.19, H 2.24, O 2.33", "next_site_eV": 2.13, "neighbours_there_Å": "H 1.60, H 1.62, C 1.72, O 2.20, C 2.20, O 2.32", "guest_moves_Å": 2.7, "film's_largest_move_Å": 5.1, "lesser_sites_passed": 1}, {"top_eV": 3.84, "neighbours_at_the_top_Å": "H 1.61, C 1.72, H 1.85, O 2.28, H 2.32", "next_site_eV": 2.29, "neighbours_there_Å": "H 1.63, C 1.71, O 2.11, O 2.34, O 2.45", "guest_moves_Å": 3.8, "film's_largest_move_Å": 6.1, "lesser_sites_passed": 1}], "film's_bonds_changed_at_the_end": {"broken": {"Si–C": 1}, "made": {"Si–H": 1, "C–H": 1}}, "lasting_change_in_the_film_eV": 2.81}}}, "doubts": ["Some of these results are doubtful; see the notes after them."], "notes_on_the_results": {"doubts": ["In cell 1 the guest leaves the film damaged, so a lower way probably exists, which may be a collective one.", "The highest top in cell 2 is the highest point of a pull or a band, as no saddle converged, so it's rough.", "In cell 2 the guest leaves the film damaged, so a lower way probably exists, which may be a collective one.", "In cell 3 the single points put the barrier far from the search's own, so an electronic state probably differs.", "In cell 3 the guest leaves the film damaged, so a lower way probably exists, which may be a collective one."]}, "run_times": ["further relaxations at one charge, in r²SCAN at the searches' cutoff, in our DFT code, 3 runs (145 atoms): 195 to 258 s each on one H100.", "a stretch of the search for hops, in r²SCAN at the searches' cutoff, in our DFT code, 6 runs (145 atoms): 378 to 2,938 s each on one H100.", "searches for saddles and their ends with a learned potential, and not DFT, 6 runs (145 atoms): 608 to 1,068 s each on one shared H100.", "single points in r²SCAN, with the search for lower states, in our DFT code, 12 runs (144 to 145 atoms): 115 to 2,238 s each on 8 vCPUs (AMD EPYC 9755).", "single points in r²SCAN, then r²SCAN+rVV10, then PBEsol, with the search for lower states, in our DFT code, 7 runs (145 atoms): 287 to 1,282 s each on 8 vCPUs (AMD EPYC 9755).", "single points in HSE06, then DD-PBE0, with the search for lower states, in our DFT code, 7 runs (145 atoms): 35 to 92 s each on one H100.", "relaxations of the film with the guest taken out, in r²SCAN at the searches' cutoff, in our DFT code, 3 runs (144 atoms): 660 to 1,669 s each on 4 vCPUs (AMD EPYC 9755)."]}